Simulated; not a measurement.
{"formula": "LiTlTe2", "space_group": "I-42d", "property": "band gap", "method": {"name": "HSE06, without phonons or spin–orbit coupling, but for the values that name the coupling", "program": "dft", "known_error": "In our tests on 56 compounds of Tl, Pb or Bi, HSE06 without spin–orbit coupling missed the measured gap by 0.5 eV on average, and was usually too wide."}, "notes": ["The change that spin–orbit coupling makes to the gap is from HSE06 made self-consistent with it.", "In our tests on 16 gaps under 4 eV, HSE06 with the coupling was 0.2 eV narrower than measured on average, and it can be 1 eV narrower in an ionic crystal."], "structure": {"cell": {"a": 6.455, "c": 12.908}, "sites": [["Li", "4a", 0, 0, 0], ["Tl", "4b", 0, 0, 0.5], ["Te", "8d", 0.2325, 0.25, 0.125]], "relaxed_in": "r²SCAN+rVV10", "starting_structure": "a calculated one from the Alexandria database"}, "values": {"band_gap_eV": 1.43, "gap_type": "direct", "valence_top_at": "Γ", "conduction_bottom_at": "Γ", "least_direct_gap_eV": 1.43, "band_gap_with_spin_orbit_eV": 1.11, "least_direct_gap_with_spin_orbit_eV": 1.11}, "ground_state": {"method": "r²SCAN+rVV10", "program": "dft", "energy_above_hull_meV_per_atom": 67, "band_gap_eV": 1.05, "band_gap_with_spin_orbit_eV": 0.79, "magnetic_order": "none"}, "run_times": {"this_property": ["HSE06 single point with band energies (8 atoms, 75 k-points, bands at 4 k-points): 22 s on 16 vCPUs (Intel Xeon).", "HSE06 single point (8 atoms, 16 k-points): 5 s on 16 vCPUs (AMD EPYC).", "HSE06+SOC single point (8 atoms, 16 k-points): 74 s on 16 vCPUs (Intel Xeon).", "Together these used 27 vCPU-minutes."]}}